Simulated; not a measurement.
{"formula": "ThGeN", "space_group": "P2_1/m", "property": "Bader charges", "method": {"name": "r²SCAN, with Bader's analysis of the density", "program": "our DFT code", "known_error": "In our tests on over 100 crystals, our DFT code's and VASP's mean charges of an element differed by 0.01 e in the median, and by about 0.3 e at most, in perchlorates, where our DFT code's match a calculation with all the electrons."}, "notes": ["A Bader charge is not an oxidation state: in a salt it's usually smaller, and in an alloy it also counts how the atoms share the space.", "Our own script averages the atoms' charges, and gives any maximum of the density on a bond between two like atoms of a non-metal or metalloid to those atoms.", "Electrons between the atoms, as in an electride, count as an atom's unless the density has a maximum there.", "The values leave out spin–orbit coupling."], "values": {"mean_charges_e": {"Th": 2.32, "Ge": -0.61, "N": -1.71}, "mean_basin_volumes_Å3": {"Th": 20.6, "Ge": 27.0, "N": 13.7}}, "structure": {"cell": {"a": 4.163, "b": 4.07, "c": 7.51, "beta": 105.42}, "sites": [["Th", "2e", 0.1742, 0.25, 0.3433], ["Ge", "2e", 0.4259, 0.25, 0.9085], ["N", "2e", 0.747, 0.25, 0.4966]], "relaxed_in": "r²SCAN", "starting_structure": "a calculated one from the Alexandria database"}, "ground_state": {"method": "r²SCAN", "program": "our DFT code", "energy_above_hull_meV_per_atom": 0, "magnetic_order": "none"}, "run_times": {"this_property": ["Our DFT code, r²SCAN single point with Bader charges (6 atoms, 720 k-points): 45 s on 4 vCPUs (Intel Xeon)."]}}